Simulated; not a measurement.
{"property": "core-level binding energies and their shifts (XPS)", "surface": "Ru(0001), with a quarter layer of O in hcp hollows (2×2)", "species": "SiH3Cl (chlorosilane), after a reaction on the surface. It is split into ClHSi (bonded to the surface's O and Ru) and 2 × H (bonded to the surface's Ru). Within the adsorbate 2 Si–H bonds opened. Within the slab 2 Ru–O bonds opened.", "structure_from": "r²SCAN+rVV10 in our DFT code relaxed it, after a search with a learned potential. That search was for the whole adsorbate and met this product on the way, so other products may lie lower, and the barrier to it wasn't calculated. In that functional it lies at -2.78 eV from the clean slab and the free adsorbate.", "series": ["Core levels of the products of the adsorption of the chlorosilanes on Ru(0001), with a quarter layer of O in hcp hollows (2×2), changing the number of Cl", "Core levels of the products of the adsorption of SiH3Cl on the metals, nitrides and oxides that meet in selective deposition, changing the surface", "Core levels of the products of the adsorption of SiH3Cl on Ru(0001), changing how the surface is ended"], "slab": "The slab was cut from the bulk crystal, with 4 atomic layers. The lowest 2 are held at the bulk's places. Here its cell has 64 Ru, 4 O, Si, 3 H and Cl in all, on 1.01 nm², which makes 0.99 of the added species per nm².", "definition": "A binding energy is the energy that takes one electron out of that atom's core shell, with the other electrons relaxed and the nuclei held, as in the main line of an X-ray photoelectron spectrum (XPS). It counts from the Fermi level. For a shift from a gas, the clean face's work function is added. A shift is this line less the other, so that a positive one is a higher binding energy. Its initial-state part is the change in the depth of the shell's Kohn–Sham level without a hole, and its final-state part is the rest, which is negative where the hole is better screened. Satellites, multiplets and vibrations are left out.", "method": "Plane-wave PAW DFT in VASP 6.6.1, in r²SCAN, RPBE and PBEsol, all on that one structure, with a cutoff of 450 eV, real-space projectors, Gaussian smearing of 0.15 eV, a shifted 3×3 mesh, and the Coulomb kernel cut off across the vacuum. The PAW files are Ru, O, Si_GW, H and Cl_GW. Each energy is the difference of two self-consistent total energies, with and without the hole (ΔSCF). The hole is spherical and has no spin, and the rest of the core is frozen. The runs have no spin. The electron goes to the Fermi level. Our own classical correction, for a charge and its mirror image with the calculated dipole, takes out the repulsion of the hole's periodic images. Charges are Bader's, from critic2, and count the hole's own. They're only a rough guide to a shift, since a hole makes its atom's basin swell, and the border between two atoms of one element moves easily. So a species' gain of Bader electrons overstates what the hole draws from the slab, most of all where its atom is bonded to the surface. A bond here is a distance within about 0.4 Å of the sum of two covalent radii. For H that is 0.3 Å, so a line's fragment may be named without an H that bridges to the surface.", "scale": "The calculation gives only differences, so each functional is made to match one measured line of each element, which no shift depends on: Si 2p3/2 at 107.1 eV in SiH4 gas (our estimate from the 107.3 eV that Ozaki et al., 2016 give for Si 2p, which we take for the doublet's centre); Cl 2p3/2 at 207.39 eV in HCl gas (as given by Beach, 1985); Ru 3d5/2 at 280 eV from the Fermi level in ruthenium (as given by the X-Ray Data Booklet); O 1s at 539.9 eV in H2O gas (as given by Ozaki et al., 2016).", "known_errors": "Our lab check was on faces of metals, clean and with atoms or small molecules. r²SCAN missed 19 measured shifts of the substrate's own top atoms by 0.07 eV on average, or 20% of their mean size (RPBE by 0.06 eV and PBEsol by 0.06 eV), and by 0.1 at most, and had the right sign in 15 of the 15 of 0.2 eV or more. It missed 34 binding energies by 0.20 eV on average, or 0.05% (RPBE by 0.26 eV and PBEsol by 0.27 eV), and by 0.7 at most. In a change of those from one species or surface to another it missed by 0.29 eV, or 23% of the changes' mean size. That met our own marks. It had no case like this one, with such a species on this sort of substrate, so these values' errors may be larger. On the molecules by which we chose the PAW files, r²SCAN's shifts differed on average from those of all-electron PySCF, whose whole core relaxes, by 0.18 eV for Si (7%; 6 molecules; 0.11 eV in the final-state part alone), 0.09 eV for Cl (3%; 7 molecules; 0.03 eV in the final-state part alone), 0.34 eV for Ru (5%; 3 molecules; 0.07 eV in the final-state part alone) and 0.03 eV for O (2%; 8 molecules; 0.05 eV in the final-state part alone). In tests on Al, Cu or Ru, a line moved by 0.02 eV on average and 0.07 at most with the holes twice as far apart, at the same coverage (6 holes, in PBEsol); by 0.01 eV on average and 0.02 at most with a finer k-mesh (6 holes, in PBEsol); by 0.04 eV on average and 0.14 at most with a cutoff of 600 eV and exact projectors (6 holes, in r²SCAN). At the top of a tall species the holes' distance moved one by 0.11 eV. No thicker slab of a metal was tested. No shift of a surface species from a free molecule was checked against measurements, and such a one also has the error of the face's vacuum level. The lines are for this coverage, and include the field of the species in the other cells. In three PBEsol tests outside metals, a quarter of the coverage moved a line by 0.14 to 0.37 eV, or 14 to 27% of the species' change to the vacuum level. A line also depends on its structure: bonds 0.02 Å shorter moved one molecule's Hf 4f by 0.22 eV.", "not_calculated": "The lines of 1 further sort of atom in or beside the species.", "substrate": {"about": "Its own lines are of a hole in a supercell of 96 atoms of the bulk crystal, at the slab's calculated lattice. The scales' crystals have lattices of their own, so even a pure metal's line can differ a little from the one that sets its scale.", "binding_energy_eV": {"Ru 3d5/2": {"r²SCAN": 279.99, "RPBE": 280.0, "PBEsol": 279.99}}, "clean_face's_work_function_eV": {"r²SCAN": 5.21, "RPBE": 5.02, "PBEsol": 5.3}, "work_function_with_the_species_in_r²SCAN_eV": 5.24}, "lines": [{"line": "Si 2p3/2", "atom": "Si1", "which_is": "Si in ClHSi, bonded to H and Cl, and to O and 2 Ru of the surface", "atoms_like_it_with_itself": 1, "bond_lengths_ang": {"H": [1.48], "Cl": [2.18], "surface O": [1.62], "surface Ru": [2.38, 2.96]}, "height_over_the_clean_face's_outermost_heavy_atom_ang": 1.0, "binding_energy_eV": {"r²SCAN": 100.31, "RPBE": 100.32, "PBEsol": 100.33}, "shifts": [{"from": "free SiH3Cl's Si bonded to 3 H and Cl", "eV": {"r²SCAN": -2.53, "RPBE": -2.63, "PBEsol": -2.36}, "initial-state_part_in_r²SCAN_eV": 0.57, "final-state_part_in_r²SCAN_eV": -3.1}], "in_r²SCAN": {"bader_charge_without_and_with_the_hole_e": [2.35, 1.66], "species'_gain_of_bader_electrons_with_the_hole": 1.17, "correction_for_the_hole's_images_already_included_eV": -0.01}}, {"line": "Cl 2p3/2", "atom": "Cl2", "which_is": "Cl in ClHSi, bonded to Si, and to Ru of the surface", "atoms_like_it_with_itself": 1, "bond_lengths_ang": {"Si": [2.18], "surface Ru": [2.5]}, "height_over_the_clean_face's_outermost_heavy_atom_ang": 1.3, "binding_energy_eV": {"r²SCAN": 198.94, "RPBE": 198.98, "PBEsol": 198.99}, "shifts": [{"from": "free SiH3Cl's Cl bonded to Si", "eV": {"r²SCAN": -2.11, "RPBE": -2.22, "PBEsol": -1.99}, "initial-state_part_in_r²SCAN_eV": 0.96, "final-state_part_in_r²SCAN_eV": -3.07}], "in_r²SCAN": {"bader_charge_without_and_with_the_hole_e": [-0.66, -0.06], "species'_gain_of_bader_electrons_with_the_hole": 0.6, "correction_for_the_hole's_images_already_included_eV": -0.03}}, {"line": "Ru 3d5/2", "atom": "Ru3", "which_is": "surface Ru bonded to 2 H and 9 Ru, and to Si of the species", "atoms_like_it_with_itself": 1, "bond_lengths_ang": {"H": [1.79, 1.8], "Ru": "2.66 to 2.77", "species Si": [2.38]}, "height_over_the_clean_face's_outermost_heavy_atom_ang": -1.0, "binding_energy_eV": {"r²SCAN": 279.8, "RPBE": 279.81, "PBEsol": 279.76}, "shifts": [{"from": "the substrate's own line", "eV": {"r²SCAN": -0.2, "RPBE": -0.19, "PBEsol": -0.23}, "initial-state_part_in_r²SCAN_eV": -0.27, "final-state_part_in_r²SCAN_eV": 0.07}], "in_r²SCAN": {"bader_charge_without_and_with_the_hole_e": [-0.22, -0.51], "correction_for_the_hole's_images_already_included_eV": 0.0}}, {"line": "O 1s", "atom": "O4", "which_is": "surface O bonded to Ru, and to Si of the species", "atoms_like_it_with_itself": 1, "bond_lengths_ang": {"Ru": [2.04], "species Si": [1.62]}, "height_over_the_clean_face's_outermost_heavy_atom_ang": 0.8, "binding_energy_eV": {"r²SCAN": 529.25, "RPBE": 529.32, "PBEsol": 529.48}, "in_r²SCAN": {"bader_charge_without_and_with_the_hole_e": [-1.32, -0.85], "correction_for_the_hole's_images_already_included_eV": -0.01}}, {"line": "Ru 3d5/2", "atom": "Ru5", "which_is": "surface Ru bonded to H and 9 Ru", "atoms_like_it_with_itself": 2, "bond_lengths_ang": {"H": [1.91], "Ru": "2.54 to 2.74"}, "height_over_the_clean_face's_outermost_heavy_atom_ang": -1.2, "binding_energy_eV": {"r²SCAN": 279.54, "RPBE": 279.56, "PBEsol": 279.57}, "shifts": [{"from": "the substrate's own line", "eV": {"r²SCAN": -0.46, "RPBE": -0.44, "PBEsol": -0.42}, "initial-state_part_in_r²SCAN_eV": -0.38, "final-state_part_in_r²SCAN_eV": -0.08}], "in_r²SCAN": {"bader_charge_without_and_with_the_hole_e": [0.05, -0.24], "range_of_the_like_atoms'_initial-state_shifts_from_this_one_eV": [0.0, 0.18], "correction_for_the_hole's_images_already_included_eV": 0.0}}, {"line": "Ru 3d5/2", "atom": "Ru6", "which_is": "surface Ru bonded to 9 Ru, and to Cl and Si of the species", "atoms_like_it_with_itself": 1, "bond_lengths_ang": {"Ru": "2.57 to 2.73", "species Cl": [2.5], "species Si": [2.96]}, "height_over_the_clean_face's_outermost_heavy_atom_ang": -1.2, "binding_energy_eV": {"r²SCAN": 279.71, "RPBE": 279.73, "PBEsol": 279.76}, "shifts": [{"from": "the substrate's own line", "eV": {"r²SCAN": -0.29, "RPBE": -0.26, "PBEsol": -0.23}, "initial-state_part_in_r²SCAN_eV": -0.25, "final-state_part_in_r²SCAN_eV": -0.04}], "in_r²SCAN": {"bader_charge_without_and_with_the_hole_e": [0.1, -0.19], "correction_for_the_hole's_images_already_included_eV": 0.0}}], "agreement_of_the_functionals": {"shifts_whose_sign_they_agree_on": 5, "shifts_whose_sign_they_disagree_on": 0, "their_mean_span": "0.12 eV, or 11% of the shifts' mean size"}, "clean_face's_top_atoms'_binding_energies_in_r²SCAN_eV": ["O bonded to 3 Ru, 0.0 Å deep: 530.12", "Ru bonded to O and 9 Ru, 1.1 Å deep: 280.10", "Ru bonded to 9 Ru, 1.2 Å deep: 279.49", "Ru bonded to 12 Ru, 3.2 Å deep: 280.20"], "structure": {"about": "In Å, with z along the outward normal. The atoms with lines are numbered, and the rest of the species and the slab's nearest atoms follow.", "cell_ang": [[10.788, 0.0, 0.0], [-5.394, 9.343, 0.0], [0.0, 0.0, 20.0]], "atoms": ["Si1 0.00 0.00 0.00", "Cl2 -0.16 -2.15 0.32", "Ru3 1.21 0.32 -2.03", "O4 -1.52 0.52 -0.15", "Ru5 2.52 2.67 -2.23", "Ru6 -0.15 -2.00 -2.18", "H 0.63 0.43 1.27", "H 2.47 -0.39 -0.98", "H 1.20 1.86 -1.10", "Ru -1.55 0.34 -2.19", "Ru 1.19 3.46 -4.24", "Ru 3.93 3.46 -4.23", "Ru -0.14 -3.58 -4.22", "Ru 2.57 1.10 -4.27", "Ru -1.51 -1.22 -4.24", "Ru 1.22 -1.21 -4.23", "Ru -0.13 2.74 -2.19", "Ru 2.59 -1.95 -2.14", "Ru 3.86 0.28 -2.14", "Ru 1.12 4.97 -2.14", "Ru 3.97 4.94 -2.14", "Ru -0.14 1.10 -4.25", "Ru 1.13 -4.40 -2.14", "Ru -2.86 -1.92 -2.16", "Ru 5.25 2.76 -2.14", "Ru -2.81 2.66 -2.23", "Ru -4.14 0.28 -2.15", "O 2.55 5.78 -1.02", "O 2.56 -3.60 -1.00", "O 5.27 1.13 -1.00"]}, "run_times": ["the ground state of a slab in VASP, in PBEsol and then RPBE and then r²SCAN (73 atoms): 1,368 s on 16 vCPUs (AMD EPYC).", "a core hole of a slab in VASP, in PBEsol and then RPBE and then r²SCAN, 6 runs (73 atoms): 1,452 to 2,139 s each on 16 vCPUs (AMD EPYC, Intel Xeon)."]}